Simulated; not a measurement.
{"formula": "LaPaSe4", "space_group": "P4/mmm", "property": "refractive index and optical absorption", "method": {"name": "r²SCAN+rVV10 by independent particles, moved to HSE06's gap, without excitons, local fields, phonons or spin–orbit coupling", "program": "dft", "known_error": "In our tests on 54 crystals with direct gaps over 1.2 eV, it missed the refractive index measured below the gap by 3% on average, while Abbe numbers were about a quarter too high, and absorption near the edge was often only half the measured."}, "notes": ["The onsets share the error of HSE06's gap. In our three tests on gaps that end in an empty f level, HSE06 without spin–orbit coupling lay 0 to 1.1 eV above the measured optical gap.", "Coordinates of k are in the reciprocal axes of the conventional cell.", "The remaining notes are on the crystal's structure and ground state.", "Few compounds of Pa have been made, so a missing competing phase is likelier than usual.", "The ground state's two gaps alone don't show whether spin–orbit coupling has inverted the bands.", "With spin–orbit coupling a gap in r²SCAN+rVV10 is usually too narrow, unless the bands are inverted, so it needn't be nearer the real one than the gap without."], "caution": "Some of these results are doubtful; see the notes after them.", "structure": {"cell": {"a": 4.858, "c": 6.968}, "sites": [["La", "1a", 0, 0, 0], ["Pa", "1d", 0.5, 0.5, 0.5], ["Se", "4i", 0, 0.5, 0.2659]], "relaxed_in": "r²SCAN+rVV10", "starting_structure": "a calculated one from the Alexandria database"}, "values": {"refractive_index_at_long_wavelengths": 3.12, "electronic_permittivity": 9.72, "refractive_index_at_589_nm": 3.93, "refractive_index_at_589_nm_by_polarisation": {"across c": 3.95, "along c": 3.88}, "birefringence_at_long_wavelengths": 0.114, "birefringence_at_589_nm": 0.068, "abbe_number": null, "onset_of_direct_absorption_at_1_per_μm_eV": 1.36, "onset_above_band_gap_eV": 0.57, "onset_of_direct_absorption_at_10_per_μm_eV": 1.96, "direct_absorption_at_589_nm_per_μm": 15, "efficiency_of_an_ideal_solar_cell_0.5_μm_thick_by_direct_absorption_percent": 15.0}, "ground_state": {"method": "r²SCAN+rVV10", "program": "dft", "energy_above_hull_meV_per_atom": 56, "magnetic_order": "none"}, "notes_on_the_results": {"notes": ["Every transition is moved up by 0.59 eV, which makes the least direct gap 0.97 eV, as in HSE06. The band gap in HSE06 is 0.79 eV, and without phonons nothing is absorbed between the two.", "The transition across r²SCAN+rVV10's least direct gap, at a point near k = (0.5, 0.5, 0.13), is forbidden or nearly so: its Kane energy 2|p|²/m is under 0.01 eV. No transition at that point up to 3.0 eV higher has a mean Kane energy of 1 eV.", "Direct absorption that is under 1 per μm, but can still matter in a thick piece, begins at the least direct gap of 0.97 eV.", "Some polarisation reaches 1 per μm at 1.32 eV, and at 1.79 eV all of them do, a spread of 0.46 eV. By axis, it is first reached at 1.32 eV across c and 1.79 eV along c. In between, the strongest absorption falls back to 1.2 per μm, at 1.58 eV.", "Up to 8 eV, the mean ε₂, smoothed by 0.1 eV, has peaks of 12 at 2.6 eV, 8.2 at 4.8 eV and 12 at 6.2 eV.", "Light of 589 nm lies above the direct gap, so the index there is the real part of a complex one, which we haven't tested and which can change fast with the wavelength. The mean index doesn't rise from 656 nm to 486, where it is 3.97 and 3.64, so it has no Abbe number.", "Sunlight (AM1.5G) offers 55.0 mA/cm² above the band gap of 0.79 eV, of which a film 500 nm thick on a mirror, with no reflection at its front, absorbs 32.8 by direct transitions. With only the radiative loss of a perfect absorber with that gap, a film's efficiency would be 15.0%. That is as uncertain as the absorption near the edge.", "The shift exceeds the gap that it corrects, so the strength of the absorption near the edge is uncertain. If p, d or f levels of Pa form a band edge, spin–orbit coupling mixes them, which can brighten a weak or forbidden transition, though not one that parity forbids, and can shrink the spread between polarisations. r²SCAN+rVV10 misplaces the f levels of La and Pa, so the transitions from or to them are unreliable.", "Spin–orbit coupling, which is left out, narrows the least direct gap by 0.20 eV, and may move the onsets by as much.", "The remaining notes are on the crystal's structure and ground state.", "In r²SCAN+rVV10, a gap as narrow as this crystal's is often half the real one, or less."]}, "run_times": {"this_property": ["HSE06 single point with band energies, 2 runs (6 atoms, 108 k-points): 69 s (bands at 5 k-points) and 2.1 min (bands at 7 k-points) on 16 vCPUs (Intel Xeon).", "HSE06 single point (6 atoms, 108 k-points): 39 s on 16 vCPUs (Intel Xeon).", "r²SCAN+rVV10 single point with independent-particle optics (6 atoms, 245 k-points, 98 bands, k·p interpolation between the k-points): 37 s on 4 vCPUs (Intel Xeon).", "r²SCAN+rVV10 single point with independent-particle optics (6 atoms, 245 k-points, 1 k-point for the optics, 33 empty bands): 16 s on 4 vCPUs (Intel Xeon).", "Together these used 66 vCPU-minutes."]}}